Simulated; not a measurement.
{"formula": "TiCrPt6", "space_group": "P4/mmm", "property": "magnetic moments under pressure", "method": {"name": "r²SCAN, from cells of slightly less and more volume with the shape and atoms relaxed, at 0 K", "program": "dft", "known_error": "In our tests of r²SCAN on three strongly magnetic metals, the net moment's fall with pressure was within 12% of the measured one in two of them, but three times too small in YFe₂, and in 29 crystals whose d ln m/d ln V was 1 or more, another meta-GGA found no magnetic order in half, and typically differed by a factor of two in the rest."}, "notes": ["The values leave out spin–orbit coupling.", "The remaining notes are on the crystal's structure and ground state.", "r²SCAN can give a metal moments that are too large, or that the real one lacks, and can choose the wrong order."], "caution": "The crystal's structure or ground state is in some doubt; see the notes after the results.", "structure": {"cell": {"a": 3.91, "c": 7.829}, "sites": [["Ti", "1a", 0, 0, 0], ["Cr", "1b", 0, 0, 0.5], ["Pt", "1c", 0.5, 0.5, 0], ["Pt", "1d", 0.5, 0.5, 0.5], ["Pt", "4i", 0, 0.5, 0.2461]], "relaxed_in": "r²SCAN", "starting_structure": "a calculated one from the Alexandria database"}, "values": {"log_moment_slope_with_log_volume": 0.61, "hydrostatic_bulk_modulus_GPa": 245}, "ground_state": {"method": "r²SCAN", "program": "dft", "energy_above_hull_meV_per_atom": 0, "magnetic_order": "ferromagnetic", "kind_of_order_is_decided_in_this_method": false}, "notes_on_the_results": {"notes": ["With 2% less and more volume (steps of 0.02 in ln V), and the shape and atoms relaxed, in the same magnetic order, the pressure changes by +5.16 and −4.64 GPa, which is a bulk modulus of 245 GPa. Each 1% of volume changes a by 0.33% and c by 0.34%.", "The integral of the spin density's size, which is 0.52 μB per atom, changes by −1.19% when squeezed and by +1.26% when stretched, so d ln m/d ln V is 0.61. The net moment changes by −0.004 and +0.007 μB per formula unit.", "The remaining notes are on the crystal's structure and ground state.", "The magnetic order is undecided, since the lowest states are too close to rank with confidence."]}, "run_times": {"this_property": ["r²SCAN relaxation in a fixed cell, 7 runs (8 atoms, 810 k-points, spin-polarised): from 11 s (1 step) to 21 s (3 steps) on 16 vCPUs (AMD EPYC), summing to 1.7 min."]}}